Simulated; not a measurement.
{"formula": "BaH2", "space_group": "Pnma", "property": "the formation energy and the cohesive energy", "method": {"name": "the RPA on formation and cohesion, starting from the crystal as relaxed in r²SCAN", "program": "VASP 6.6.1", "as_run": ["VASP calculated the energy by the RPA, with exact exchange, on r²SCAN's orbitals, for the structure that r²SCAN relaxed, and moved no atom."], "by_quantity": ["formation energy, cohesive energy: RPA"], "in_general": "Exact exchange plus correlation in the random-phase approximation (RPA), on r²SCAN's orbitals, for the relaxed crystal, its elements and most free atoms, without vibrations. It takes metals and magnets. In our tests it missed 41 measured formation enthalpies by 0.05 eV per atom on average, and r²SCAN by 0.07. Twelve light insulators' cohesive energies were 0.1 to 0.4 eV per atom below the measurements in Goldzak et al. (2022). VASP gives the exchange and correlation energies. In a second check, our DFT code repeats them for the crystal and most elements, but no free atom. Our own scripts combine and extrapolate runs with several cutoffs, k-meshes, boxes and frozen cores.", "caveats": ["The error is judged from the changes with the k-mesh and from tests against a second program. The cohesive energy's error also has an allowance for the free atoms, which is largest, and partly a guess, for an open d shell. Both errors leave out the RPA's own error.", "The RPA's orbitals, r²SCAN's and not PBEsol's, were chosen here partly because they matched measured energies and volumes slightly better, in tests that may have included this crystal."]}, "notes": ["VASP calculated the energy by the RPA, with exact exchange, on r²SCAN's orbitals, for the structure that r²SCAN relaxed, and moved no atom.", "The error is judged from the changes with the k-mesh and from tests against a second program. The cohesive energy's error also has an allowance for the free atoms, which is largest, and partly a guess, for an open d shell. Both errors leave out the RPA's own error. Between two forms of one formula the elements cancel, which usually leaves an error of 0.01 to 0.025 eV per atom. The calculations went as far as 20 k-points for BaH₂, with reduced cutoffs on the finest mesh."], "structure": {"cell": {"a": 6.806, "b": 4.147, "c": 7.867}, "sites": [["Ba", "4c", 0.2394, 0.25, 0.1136], ["H", "4c", 0.3545, 0.25, 0.4292], ["H", "4c", 0.4712, 0.25, 0.8197]], "relaxed_in": "r²SCAN", "starting_structure": "a measured one from the Crystallography Open Database"}, "values": {"formation_energy_by_the_RPA_in_eV_per_atom": -0.62, "cohesive_energy_by_the_RPA_in_eV_per_atom": 2.77}, "notes_on_the_results": {"notes": ["Formation energy by the RPA: −0.62 ± 0.03 eV per atom, from bcc Ba (space group Im-3m) and H₂ molecules, whose energies were found beforehand. Solid Ba is as r²SCAN+rVV10 relaxed it.", "r²SCAN itself gives a formation energy of −0.637 eV per atom.", "Cohesive energy by the RPA: 2.77 ± 0.05 eV per atom, from free atoms, without zero-point motion. For comparison, it gives 1.80 for bcc Ba and 2.32 for H₂ molecules, in eV per atom.", "r²SCAN itself gives a cohesive energy of 2.87 eV per atom. On the same structure as the RPA, exact exchange alone gives 2.0 eV per atom."], "on_the_method": {"uncertainty_of_the_calculation": {"formation energy": "0.03 eV per atom", "cohesive energy": "0.05 eV per atom"}}}, "run_times": {"this_calculation": ["Choice of k-meshes: 2 s on 4 vCPUs (AMD EPYC).", "VASP, r²SCAN ground state, 4 runs (12 atoms): from 20 s (4 k-points) to 2.1 min (432 k-points) on 16 vCPUs (AMD EPYC), summing to 3.6 min.", "VASP, RPA@r²SCAN total energy with its ground state (12 atoms, 4 k-points, 400 eV cutoff, all bands, 267 eV response cutoff): 15 min on 32 vCPUs (AMD EPYC).", "VASP, RPA@r²SCAN total energy at reduced cutoffs with its ground state, 2 runs (12 atoms, 320 eV cutoff, bands to 220 eV, 150 eV response cutoff): 2.8 min (4 k-points) and 10 min (12 k-points) on 16 vCPUs (AMD EPYC).", "VASP, RPA@r²SCAN total energy at reduced cutoffs with its ground state (12 atoms, 20 k-points, 320 eV cutoff, bands to 220 eV, 150 eV response cutoff): 15 min on 32 vCPUs (AMD EPYC).", "Together these used 20 vCPU-hours."]}}